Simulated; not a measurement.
{"formula": "Gd2TiO5", "space_group": "P2_1/c", "property": "phonon spectrum", "method": {"name": "harmonic phonons by finite displacements in r²SCAN", "program": "The DFT code for the forces and phonopy 4.13 for the interpolation, with our own scripts for the force constants and sums", "known_error": "In our tests of r²SCAN on magnetic insulators, mostly with a U, the highest optical frequency at Γ, without any longitudinal shift, was typically 1% from the measured one and at worst 35% (17 crystals), and the entropy, which lacks the spins' part, up to 22% too low (4)."}, "notes": ["The force constants are from frozen waves at 8 distinct wavevectors, on a superlattice that is at least 13 Å across.", "The LO–TO splitting is from Born charges and ε∞ found by perturbation theory with PBEsol, on the crystal as relaxed in PBEsol, so the longitudinal modes and the highest frequency are less sure than the rest.", "The optical frequencies at Γ are without the shift of the longitudinal modes.", "The sums over the modes are given whether or not the crystal survives to each temperature, and leave out anharmonicity, thermal expansion and the spins' part.", "An instability between the calculated wavevectors could be missed, as could a weak one to a uniform strain.", "The Debye temperature is that of a Debye spectrum with the same mean frequency, and can lie far from the usual one, which rests on the sound waves.", "The dispersion's lines are in the reciprocal axes of the conventional cell, and run from Γ up to the wave that doubles the primitive cell. A point with * is interpolated, which is least sure for the lowest branches, and can make a real mode imaginary. At ζ = 0 the longitudinal modes have their shift for that direction. Only the lowest and the highest modes are listed, and … stands for the rest.", "Wavevectors q are in the reciprocal axes of the conventional cell.", "The remaining notes are on the crystal's structure and ground state.", "In a wide-gap oxide of Ti, V, Nb, Ta, Mo or W, the gap in r²SCAN is typically 0 to 15% below the measured edge of absorption, by our tests.", "r²SCAN can choose the wrong magnetic order, or give one to a crystal that really has none."], "caution": "The crystal's structure or ground state is in some doubt; see the notes after the results.", "values": {"has_imaginary_modes": false, "highest_frequency_cm-1": 853, "optical_frequencies_at_gamma_cm-1": [59, 70, 80, 83, 86, 89, 92, 98, 104, 108, 113, 118, 125, 132, 136, 140, 141, 143, 145, 156, 159, 160, 166, 172, 174, 176, 179, 188, 194, 201, 207, 210, 216, 223, 224, 234, 242, 252, 253, 261, 262, 277, 279, 279, 279, 281, 290, 295, 300, 316, 325, 333, 333, 336, 340, 341, 362, 365, 368, 370, 371, 384, 385, 386, 398, 400, 415, 418, 439, 446, 463, 467, 473, 481, 482, 513, 537, 652, 654, 662, 667, 668, 675, 688, 703, 715, 717, 749, 756, 800, 803, 825, 830], "highest_longitudinal_frequency_at_gamma_cm-1": 841, "frequencies_at_zone_boundary_cm-1": {"q = (1/2, 0, 0)": [14, 48, 57, 58, 80, 81, 82, 82, 84, 87, 89, 95, 105, 111, 118, 124, 128, 134, 138, 144, 148, 152, 154, 155, 157, 162, 168, 169, 180, 191, 194, 206, 207, 209, 210, 215, 219, 221, 230, 239, 241, 259, 260, 264, 273, 278, 281, 281, 284, 295, 300, 306, 319, 321, 322, 332, 337, 338, 362, 362, 369, 372, 377, 384, 387, 387, 396, 407, 408, 410, 418, 446, 456, 467, 469, 482, 485, 491, 506, 533, 653, 658, 658, 666, 676, 691, 705, 707, 713, 748, 767, 774, 800, 802, 827, 831], "q = (0, 0, 1/2)": [50, 50, 64, 64, 82, 82, 87, 87, 95, 95, 108, 108, 116, 116, 123, 123, 133, 133, 141, 141, 150, 150, 158, 158, 167, 167, 172, 172, 175, 175, 196, 196, 210, 210, 214, 214, 224, 224, 236, 236, 254, 254, 261, 261, 264, 264, 285, 285, 299, 299, 309, 309, 322, 322, 334, 334, 337, 337, 347, 347, 355, 355, 376, 376, 382, 382, 403, 403, 415, 415, 426, 426, 454, 454, 470, 470, 490, 490, 519, 519, 655, 655, 670, 670, 690, 690, 708, 708, 740, 740, 767, 767, 802, 802, 820, 820], "q = (1/2, 1/2, 0)": [58, 58, 63, 63, 83, 83, 87, 87, 105, 105, 110, 110, 113, 113, 122, 122, 133, 133, 139, 139, 145, 145, 148, 148, 166, 166, 173, 173, 189, 189, 194, 194, 208, 208, 209, 209, 232, 232, 233, 233, 252, 252, 263, 263, 274, 274, 279, 279, 292, 292, 316, 316, 321, 321, 329, 329, 336, 336, 349, 349, 365, 365, 375, 375, 387, 387, 396, 396, 413, 413, 422, 422, 440, 440, 481, 481, 509, 509, 522, 522, 657, 657, 665, 665, 671, 671, 695, 695, 715, 715, 780, 780, 814, 814, 850, 850], "q = (0, 1/2, 0)": [59, 59, 70, 70, 79, 79, 94, 94, 101, 101, 111, 111, 116, 116, 122, 122, 128, 128, 137, 137, 141, 141, 154, 154, 156, 156, 171, 171, 184, 184, 199, 199, 209, 209, 217, 217, 225, 225, 242, 242, 255, 255, 269, 269, 271, 271, 282, 282, 294, 294, 314, 314, 323, 323, 328, 328, 342, 342, 350, 350, 356, 356, 368, 368, 393, 393, 396, 396, 402, 402, 433, 433, 441, 441, 476, 476, 500, 500, 521, 521, 657, 657, 661, 661, 677, 677, 699, 699, 720, 720, 776, 776, 814, 814, 852, 852], "q = (1/2, 0, 1/2)": [64, 64, 72, 72, 80, 80, 85, 85, 94, 94, 96, 96, 119, 119, 128, 128, 133, 133, 139, 139, 144, 144, 161, 161, 167, 167, 170, 170, 186, 186, 200, 200, 209, 209, 213, 213, 218, 218, 233, 233, 242, 242, 261, 261, 277, 277, 280, 280, 292, 292, 316, 316, 322, 322, 328, 328, 334, 334, 356, 356, 357, 357, 370, 370, 383, 383, 401, 401, 415, 415, 435, 435, 455, 455, 466, 466, 490, 490, 520, 520, 660, 660, 672, 672, 691, 691, 699, 699, 745, 745, 767, 767, 803, 803, 818, 818], "q = (1/2, 1/2, 1/2)": [65, 65, 80, 80, 91, 91, 96, 96, 104, 104, 110, 110, 110, 110, 126, 126, 133, 133, 139, 139, 157, 157, 162, 162, 171, 171, 175, 175, 181, 181, 188, 188, 208, 208, 213, 213, 226, 226, 236, 236, 263, 263, 268, 268, 277, 277, 278, 278, 295, 295, 303, 303, 317, 317, 321, 321, 325, 325, 346, 346, 371, 371, 375, 375, 396, 396, 406, 406, 411, 411, 427, 427, 448, 448, 463, 463, 492, 492, 519, 519, 661, 661, 664, 664, 671, 671, 697, 697, 749, 749, 782, 782, 805, 805, 830, 830], "q = (0, 1/2, 1/2)": [66, 66, 81, 81, 85, 85, 93, 93, 104, 104, 108, 108, 112, 112, 126, 126, 135, 135, 143, 143, 155, 155, 162, 162, 173, 173, 173, 173, 176, 176, 189, 189, 208, 208, 219, 219, 228, 228, 235, 235, 263, 263, 266, 266, 277, 277, 282, 282, 299, 299, 304, 304, 315, 315, 318, 318, 337, 337, 344, 344, 366, 366, 371, 371, 390, 390, 404, 404, 420, 420, 426, 426, 447, 447, 468, 468, 496, 496, 507, 507, 659, 659, 663, 663, 679, 679, 697, 697, 743, 743, 782, 782, 804, 804, 833, 833]}, "dispersion_cm-1": {"(ζ, 0, 0)": {"ζ = 0": [0, 0, 0, 59, 70, 80, 83, 86, 89, 92, 98, 104, 108, 113, 118, 125, 132, "…", 770, 800, 803, 825, 832], "ζ = 1/4*": [9, 28, 46, 58, 68, 79, 81, 83, 86, 92, 98, 103, 106, 111, 118, "…", 772, 800, 803, 826, 832], "ζ = 1/2": [14, 48, 57, 58, 80, 81, 82, 82, 84, 87, 89, 95, 105, 111, 118, "…", 774, 800, 802, 827, 831]}, "(0, ζ, 0)": {"ζ = 0": [0, 0, 0, 59, 70, 80, 83, 86, 89, 92, 98, 104, 108, 113, 118, 125, 132, "…", 771, 803, 825, 830, 838], "ζ = 1/4*": [33, 36, 65, 70, 78, 78, 86, 90, 95, 96, 100, 105, 110, 114, 122, "…", 775, 809, 817, 838, 849], "ζ = 1/2": [59, 59, 70, 70, 79, 79, 94, 94, 101, 101, 111, 111, 116, 116, 122, 122, 128, 128, 137, 137, 141, 141, 154, 154, 156, 156, 171, 171, 184, 184, "…", 699, 699, 720, 720, 776, 776, 814, 814, 852, 852]}, "(0, 0, ζ)": {"ζ = 0": [0, 0, 0, 59, 70, 80, 86, 87, 89, 92, 98, 104, 108, 113, 118, 125, 132, "…", 758, 800, 803, 825, 840], "ζ = 1/4*": [27, 35, 56, 62, 80, 82, 88, 90, 94, 95, 99, 103, 109, 113, 114, "…", 769, 799, 809, 817, 833], "ζ = 1/2": [50, 50, 64, 64, 82, 82, 87, 87, 95, 95, 108, 108, 116, 116, 123, 123, 133, 133, 141, 141, 150, 150, 158, 158, 167, 167, 172, 172, 175, 175, "…", 708, 708, 740, 740, 767, 767, 802, 802, 820, 820]}}, "density_of_states": {"bin_width_cm-1": 50, "percent_of_modes": [1, 9, 12, 11, 9, 10, 9, 8, 6, 4, 2, 0, 0, 7, 3, 2, 4, 0]}, "mean_frequency_cm-1": 335, "mean_frequency_by_element_cm-1": {"Gd": 136, "Ti": 378, "O": 405}, "debye_temperature_of_the_mean_frequency_K": 642, "widest_gap_cm-1": 115, "branch_groups": [{"branches": 80, "range_cm-1": [0, 537], "kinetic_energy_percent": {"O": 59, "Gd": 30, "Ti": 11}}, {"branches": 12, "range_cm-1": [652, 782], "kinetic_energy_percent": {"O": 75, "Ti": 25}}, {"branches": 4, "range_cm-1": [799, 853], "kinetic_energy_percent": {"O": 87, "Ti": 13}}], "zero_point_energy_meV_per_atom": 62.3, "vibrational_free_energy_meV_per_atom": {"50 K": 62, "100 K": 60, "200 K": 49, "298 K": 31, "600 K": -63, "1000 K": -243}, "vibrational_entropy_J_per_K_mol_atoms": {"50 K": 1.7, "100 K": 5.9, "200 K": 14.6, "298 K": 21.7, "600 K": 36.9, "1000 K": 49.1}, "isochoric_heat_capacity_J_per_K_mol_atoms": {"50 K": 3.6, "100 K": 9.1, "200 K": 16.1, "298 K": 19.6, "600 K": 23.2, "1000 K": 24.3}, "isochoric_specific_heat_at_298_K_J_per_g_K": 0.354, "mean_on_site_force_constant_N_per_m": {"Gd": 219, "Ti": 556, "O": 192}, "rms_displacement_along_one_axis_at_298_K_Å": {"Gd": 0.071, "Ti": 0.07, "O": 0.092}, "rms_displacement_along_one_axis_at_0_K_Å": {"Gd": 0.031, "Ti": 0.038, "O": 0.059}, "rms_displacement_by_axis_at_298_K_Å": {"Gd": {"a": 0.073, "b": 0.066, "c": 0.076}, "Ti": {"a": 0.073, "b": 0.06, "c": 0.078}, "O": {"a": 0.096, "b": 0.083, "c": 0.096}}}, "structure": {"cell": {"a": 9.495, "b": 7.067, "c": 6.916, "beta": 97.53}, "sites": [["Gd", "4e", 0.0316, 0.1194, 0.228], ["Gd", "4e", 0.3489, 0.1442, 0.9716], ["Ti", "4e", 0.2992, 0.6027, 0.9733], ["O", "4e", 0.1035, 0.1198, 0.9134], ["O", "4e", 0.107, 0.6439, 0.9638], ["O", "4e", 0.2803, 0.0711, 0.2722], ["O", "4e", 0.3604, 0.0697, 0.653], ["O", "4e", 0.4042, 0.6815, 0.4821]], "relaxed_in": "r²SCAN", "starting_structure": "a calculated one from the Alexandria database"}, "ground_state": {"method": "r²SCAN", "program": "dft", "energy_above_hull_meV_per_atom": 48, "magnetic_order": "antiferromagnetic", "kind_of_order_is_decided_in_this_method": false}, "notes_on_the_results": {"notes": ["The zone's boundary is listed only where a wave doubles the cell. The softest mode there has 73% of its kinetic energy on Gd, 16% on O and 12% on Ti, and moves the atoms mostly along c.", "The forces are those of its calculated antiferromagnetic order at 0 K.", "The remaining notes are on the crystal's structure and ground state.", "The crystal lies 48 meV per atom above another structure of this formula, one from the Materials Project in space group Pnma.", "The magnetic order is undecided, since the lowest states are too close to rank with confidence."]}, "run_times": {"this_property": ["r²SCAN single point, 219 runs (spin-polarised): from 35 s (32 atoms, 32 k-points) to 1.9 min (64 atoms, 16 k-points) on 16 vCPUs, summing to 4.8 h.", "PBEsol single point (32 atoms, 24 k-points, spin-polarised): 43 s on 4 vCPUs (AMD EPYC).", "PBEsol single point (32 atoms, 90 k-points, spin-polarised): 45 s on 16 vCPUs (AMD EPYC).", "PBEsol relaxation (32 atoms, 24 k-points, spin-polarised, 7 steps): 40 s on 16 vCPUs (AMD EPYC).", "PBEsol single point with band energies, 2 runs (32 atoms, 90 k-points, spin-polarised): 76 s (bands at 35 k-points) and 91 s (bands at 71 k-points) on 16 vCPUs (AMD EPYC).", "PBEsol DFPT permittivity and Born charges with their ground state (32 atoms, 24 k-points, further k-points of its own for the field's response, spin-polarised): 1.7 min on 16 vCPUs (AMD EPYC).", "phonopy, phonon spectrum and thermal properties from given force constants (32 atoms): 18 s on 4 vCPUs (Intel Xeon).", "phonopy, phonon density of states from given force constants (32 atoms): 3 s on 4 vCPUs (Intel Xeon).", "phonopy, phonon dispersion from given force constants (32 atoms): 2 s on 4 vCPUs (Intel Xeon).", "Together these used 79 vCPU-hours."]}}